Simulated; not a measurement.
{"molecule": "WI5", "what": "How tungsten pentaiodide ionises, takes up an electron and breaks into ions, in the gas", "formula": "I5W", "about": "Each species is calculated as one molecule in vacuum, in its lowest form found. Molecules are chosen to fill series, and some have never been made.", "series": ["The ions of MI5, in the gas", "The ions of WX5, in the gas", "The ions of WIₙ, in the gas", "Ions by the loss of I from MI5, in the gas", "Ions by the loss of X from WX5, in the gas", "Ions by the loss of I from WIₙ, in the gas"], "method": {"program": "PySCF 2.15.1, with density fitting. Our own code converges most of its orbitals, by direct minimisation, moves the atoms, and does some of its sums in a faster order.", "structures": "Relaxed in ωB97X-D3(BJ) and def2-TZVP (def2-SVP on C and H past 12 atoms), with core potentials beyond Kr, and with diffuse s and p functions for an anion. Differences of its forces gave the harmonic vibrations. Hirshfeld's charges and spins rest on spherical, spin-restricted Hartree–Fock atoms in their ground configurations, with fractional fillings.", "search": "A neutral's shapes, conformers and spins were searched with the learned potential OrbMol-v2, and then with DFT. Each ion was relaxed in its likely spins, first in def2-SVP, from the neutral's structure, from forms that the potential proposed and, with up to 8 atoms, from stretched and bent ones. It's the lowest form that any start reached, even if its bonds changed. Other isomers weren't searched for, and may lie lower.", "energies": "Differences of single points on those structures, with all electrons and scalar relativity (X2C), in x2c-TZVPPall with diffuse s, p and d functions (on H, x2c-TZVPall with a diffuse s). Each electronic state is the lowest found in ωB97X-D3(BJ), and the other methods start from it. Open shells are unrestricted, and so is a singlet where that was found to lower it. The main method is ωB97M-V, whose VV10 term is added after convergence, and B2GP-PLYP is a double hybrid. Each species has the spin that is lowest in ωB97M-V, unless all three other functionals put another lower. PBE0, and r²SCAN more so, tend to spread a hole or an extra electron too widely, which makes such ions too stable. An anion counts only if it holds its electron, in ωB97M-V and at its own structure, since the energy of one that doesn't depends on the basis.", "CCSD(T)": "On BHandHLYP's determinant of the same state, in x2c-QZVPPall with diffuse s to f functions (on H, x2c-TZVPPall with diffuse s and p). The empty orbitals are cut to the natural ones with fillings over about 10⁻⁴, and MP2 adds the rest. The valence is correlated, with the outer core of groups 1 to 12 and the filled d shell of groups 13 and 14. It isn't extrapolated to a complete basis.", "shared_terms": "Every method's value includes the same spin–orbit shift, from two-component X2C with Boettger's screening, in a split-valence basis, with 30% exact and 70% non-collinear Slater exchange, whose spin part is scaled where a transition metal's spin would otherwise change. In tests that scaling itself lowered a state by up to 0.14 eV (2% of an ionisation energy), and which states had it isn't recorded. The shift can also miss much of a degenerate level's lowering, which matters most in small radicals of heavy metals. Adiabatic values and thresholds are for 0 K, with the same unscaled zero-point energies. Vertical ones have none. An affinity is positive where the anion lies below the neutral.", "neutrals_whose_search_was_refined_in_PBE0-D3(BJ)_in_dft": ["WI5", "WI4"]}, "checks_against_measurements": ["On 24 measured vertical ionisation energies of transition metals' compounds (d⁰ and d¹⁰ halides and oxides, metallocenes and two carbonyls), ωB97M-V is off by a mean of 0.22 eV (2.3%), which passes the limit of 5% that was set beforehand, as do its trends. It had no case like this one, so this counts as unchecked.", "On 23 measured adiabatic ionisation energies of transition metals' compounds (small oxides, carbonyls, Cp compounds and three monofluorides), ωB97M-V is off by a mean of 0.22 eV (2.9%), which passes the limit of 5% that was set beforehand, as do its trends. It had no case like this one, so this counts as unchecked.", "On 36 measured adiabatic electron affinities of transition metals' compounds (mostly oxides and carbonyls, with only two halides), ωB97M-V is off by a mean of 0.20 eV (9.8%), which passes the limit of 12% that was set beforehand, as do its trends. It had no case like this one, so this counts as unchecked.", "On 14 measured vertical detachment energies (two thirds of them of metal halides' closed-shell anions), ωB97M-V is off by a mean of 0.13 eV (2.7%), but that is too few to judge. It gave no value for 1 more. Its mean signed error is -2.0%, and its largest is 0.22 eV. Its differences between related molecules are 17% off, and 5 of the 5 that are clearly not zero have the right sign. The other methods' mean errors are PBE0-D3(BJ) 11.1% on 14, r²SCAN-D4 15.0% on 14, B2GP-PLYP-D3(BJ) 5.4% on 14, CCSD(T) 1.2% on 14.", "On 16 measured thresholds of dissociative ionisation (of halomethanes, three hydrides and three carbonyls), ωB97M-V is off by a mean of 0.25 eV (2.1%), which passes the limit of 3% that was set beforehand, as do its trends. It had no case like this one, so this counts as unchecked.", "Vertical affinities and the other thresholds have no check of their own."], "check_of_the_search": "120 of these molecules, of up to 25 atoms, were drawn at random and calculated again from other starts, with twice the search. Of 63 main-group ones, 59 kept their ionisation energies and adiabatic affinity within 0.05 eV (about 0.5% of an ionisation energy), and in 1 a value changed by over 0.2 eV or only one search found the ion. Of 57 with a transition metal, 54 kept their ionisation energies and adiabatic affinity within 0.05 eV (about 0.5% of an ionisation energy), and in none a value changed by over 0.2 eV or only one search found the ion.", "check_in_a_second_code": "Psi4 1.11 repeated ωB97M-V's single points for 56 small molecules drawn at random, from its own first guess and with no search for the electronic state. Of 99 adiabatic ionisation energies and affinities, 88 agree within 0.02 eV (about 0.2% of an ionisation energy, or 1% of an affinity), and 9 differ by over 0.1 eV. In 8 of those Psi4's total energies are the higher, as they would be if it stopped in a higher state. The median difference is 0.3 meV. ", "doubts": ["ωB97X-D3(BJ)'s bonds from iodine to heavy atoms are often 1 to 2% shorter than PBE0-D3(BJ)'s, and probably too short and stiff. We estimate that this lowers every method's vertical affinity and detachment energy by about 0.05 eV for each iodine, and by up to 0.3 eV (10 to 17%) in SnI4.", "Some of these results are doubtful; see the notes after them."], "ionisation": {"vertical_ionisation_energy": {"eV": {"ωB97M-V": 8.11, "PBE0-D3(BJ)": 7.7, "r²SCAN-D4": 7.47, "B2GP-PLYP-D3(BJ)": 7.33, "CCSD(T)": 7.66}, "agreement": "They agree on its sign, and span 0.78 eV (10% of ωB97M-V's).", "of_which_eV": {"spin–orbit": -0.07}}, "adiabatic_ionisation_energy": {"eV": {"ωB97M-V": 8.21, "PBE0-D3(BJ)": 7.81, "r²SCAN-D4": 7.64, "B2GP-PLYP-D3(BJ)": 7.41, "CCSD(T)": 7.78}, "agreement": "They agree on its sign, and span 0.80 eV (10% of ωB97M-V's).", "of_which_eV": {"zero-point": 0.01, "spin–orbit": -0.02}}, "the_ion's_relaxation_from_the_neutral's_structure_in_ωB97M-V_eV": 0.04, "the_orbital_that_is_emptied_in_ωB97M-V": {"percent_on": {"W 5d": 66, "I 5p": 32}, "rms_radius_Å": 1.9, "without_that_electron_it_is_a": "singlet"}}, "attachment": {"vertical_electron_affinity": {"eV": {"ωB97M-V": 3.39, "PBE0-D3(BJ)": 3.08, "r²SCAN-D4": 2.94, "B2GP-PLYP-D3(BJ)": 2.8, "CCSD(T)": 3.05}, "agreement": "They agree on its sign, and span 0.59 eV (17% of ωB97M-V's).", "of_which_eV": {"spin–orbit": 0.06}}, "adiabatic_electron_affinity": {"eV": {"ωB97M-V": 3.98, "PBE0-D3(BJ)": 3.61, "r²SCAN-D4": 3.5, "B2GP-PLYP-D3(BJ)": 3.35, "CCSD(T)": 3.68}, "agreement": "They agree on its sign, and span 0.63 eV (16% of ωB97M-V's).", "of_which_eV": {"zero-point": 0.01, "spin–orbit": -0.07}}, "anion's_vertical_detachment_energy": {"eV": {"ωB97M-V": 3.81, "PBE0-D3(BJ)": 3.41, "r²SCAN-D4": 3.21, "B2GP-PLYP-D3(BJ)": 3.17, "CCSD(T)": 3.44}, "agreement": "They agree on its sign, and span 0.64 eV (17% of ωB97M-V's).", "of_which_eV": {"spin–orbit": -0.22}}, "the_ion's_relaxation_from_the_neutral's_structure_in_ωB97M-V_eV": -0.71, "the_extra_electron's_orbital_in_the_relaxed_anion_in_ωB97M-V": {"percent_on": {"W 5d": 66, "I 5p": 32}, "rms_radius_Å": 2.0, "without_that_electron_it_is_a": "doublet"}}, "breaking": {"a_threshold_is": "The least energy that an electron has to bring, for two parts at rest in their lowest forms. An ion can appear later than that, since no barrier or rate of breaking is calculated, and attachment happens only at the molecule's resonances, which aren't calculated either. A negative threshold means that the step gives out energy. To break a bond into neutrals or an ion pair, an electron usually has to excite the molecule first, which can take several eV more than the energy given. Only the breaks that are listed were calculated, and another, such as one within a ligand or the loss of H2 or HX, may need less.", "breaks": [{"parts": [{"species": "WI4", "name": "tungsten tetraiodide", "spins": {"WI4": "triplet"}, "notes": ["Its ions weren't calculated here."]}, {"species": "I", "name": "iodine atom", "spins": {"I": "doublet", "I⁺": "triplet", "I⁻": "singlet"}, "in_ωB97M-V_eV": {"adiabatic ionisation energy": 10.32, "adiabatic electron affinity": 2.92}}], "thresholds": [{"bond dissociation energy at 0 K": "WI5 → WI4 + I", "eV": {"ωB97M-V": 0.93, "PBE0-D3(BJ)": 1.27, "r²SCAN-D4": 1.17, "B2GP-PLYP-D3(BJ)": 1.61, "CCSD(T)": 1.12}, "agreement": "They agree on its sign, and span 0.68 eV (73% of ωB97M-V's).", "of_which_eV": {"zero-point": -0.02, "spin–orbit": -0.21}}, {"dissociative ionisation": "e⁻ + WI5 → WI4 + I⁺ + 2 e⁻", "eV": {"ωB97M-V": 11.26, "PBE0-D3(BJ)": 11.63, "r²SCAN-D4": 11.55, "B2GP-PLYP-D3(BJ)": 11.87, "CCSD(T)": 11.37}, "agreement": "They agree on its sign, and span 0.61 eV (5% of ωB97M-V's).", "of_which_eV": {"zero-point": -0.02, "spin–orbit": -0.42}, "dissociation_energy_of_WI5⁺_into_these_in_ωB97M-V_eV": 3.05}, {"dissociative attachment": "e⁻ + WI5 → WI4 + I⁻", "eV": {"ωB97M-V": -1.99, "PBE0-D3(BJ)": -1.7, "r²SCAN-D4": -1.84, "B2GP-PLYP-D3(BJ)": -1.31, "CCSD(T)": -1.82}, "agreement": "They agree on its sign, and span 0.68 eV (34% of ωB97M-V's).", "of_which_eV": {"zero-point": -0.02, "spin–orbit": 0.1}, "dissociation_energy_of_WI5⁻_into_these_in_ωB97M-V_eV": 1.99}]}], "notes": ["Some or all of the channels that give an ion of WI4 are missing here, and they may need much less than those given."]}, "structures": [{"species": "WI5", "spin": "doublet", "⟨S²⟩_in_ωB97M-V": 0.76, "in_ωB97X-D3(BJ)": {"parts": [{"part": "W", "count": 1, "Hirshfeld_charge_e": 0.22, "Hirshfeld_spin": 0.83}, {"part": "I", "count": 4, "distances_Å": {"W–I": 2.602}, "Hirshfeld_charge_e": -0.08, "Hirshfeld_spin": 0.05}, {"part": "I", "count": 1, "distances_Å": {"W–I": 2.506}, "Hirshfeld_charge_e": 0.09, "Hirshfeld_spin": -0.01}], "angles_degrees": {"I–W–I": [85, 106, 107, 147, 148]}, "zero_point_energy_eV": 0.097, "harmonic_wavenumbers_cm⁻¹": "6 58 59 80 88 89 106 157 195 235 236 261", "atoms_Å": "W 0.000 0.000 0.000; I -1.706 -0.493 -1.903; I -1.810 -0.981 1.593; I 0.637 1.529 2.007; I 1.793 -1.741 -0.176; I 0.776 1.986 -1.492"}}, {"species": "WI5⁺", "spin": "singlet", "spins_relaxed": ["singlet", "triplet"], "electronic_energies_of_other_low_spins_over_this_one_eV": {"triplet": {"ωB97M-V": 0.0, "PBE0-D3(BJ)": 0.19, "r²SCAN-D4": 0.29, "B2GP-PLYP-D3(BJ)": 0.62}}, "starts_relaxed": {"by the learned potential": 38, "by DFT": 17}, "in_ωB97X-D3(BJ)": {"parts": [{"part": "W", "count": 1, "Hirshfeld_charge_e": 0.29}, {"part": "I", "count": 1, "distances_Å": {"W–I": 2.656}, "Hirshfeld_charge_e": 0.03}, {"part": "I", "count": 2, "distances_Å": {"W–I": 2.542}, "Hirshfeld_charge_e": 0.15}, {"part": "I", "count": 2, "distances_Å": {"W–I": 2.507}, "Hirshfeld_charge_e": 0.19}], "angles_degrees": {"I–W–I": [80, 96, 114, 123, 159]}, "zero_point_energy_eV": 0.104, "harmonic_wavenumbers_cm⁻¹": "22 47 75 83 84 90 127 166 210 252 255 266", "atoms_Å": "W 0.000 0.000 0.000; I -2.056 0.035 -1.680; I -1.638 -1.486 1.254; I 0.277 1.672 1.847; I 1.839 -1.700 -0.112; I 0.935 1.494 -1.832"}}, {"species": "WI5⁻", "spin": "triplet", "⟨S²⟩_in_ωB97M-V": 2.02, "spins_relaxed": ["singlet", "triplet"], "electronic_energies_of_other_low_spins_over_this_one_eV": {"singlet": {"ωB97M-V": 0.34, "PBE0-D3(BJ)": 0.33, "r²SCAN-D4": 0.32, "B2GP-PLYP-D3(BJ)": 0.31, "note": "This is a mixture of spins (⟨S²⟩ is 1.01 in ωB97M-V), so the pure singlet's gap may differ much. It's probably about twice as large."}}, "starts_relaxed": {"by the learned potential": 38, "by DFT": 17}, "in_ωB97X-D3(BJ)": {"parts": [{"part": "W", "count": 1, "Hirshfeld_charge_e": 0.15, "Hirshfeld_spin": 1.6}, {"part": "I", "count": 3, "distances_Å": {"W–I": 2.597}, "Hirshfeld_charge_e": -0.17, "Hirshfeld_spin": 0.04}, {"part": "I", "count": 2, "distances_Å": {"W–I": 2.693}, "Hirshfeld_charge_e": -0.33, "Hirshfeld_spin": 0.13}], "angles_degrees": {"I–W–I": [90, 120, 180]}, "zero_point_energy_eV": 0.089, "harmonic_wavenumbers_cm⁻¹": "33 35 74 74 75 75 76 146 179 195 236 237", "atoms_Å": "W 0.000 0.000 0.000; I -1.150 0.804 2.185; I -0.440 1.249 -2.233; I 1.593 -2.049 0.046; I 2.078 1.638 0.504; I -2.080 -1.637 -0.497"}}], "notes_on_the_results": {"doubts": ["ωB97M-V is 0.46 eV from CCSD(T) for the vertical ionisation energy (and over 0.35 eV for the anion's vertical detachment energy and the adiabatic ionisation energy), so the main value is unsure.", "The spin–orbit shift, which is only rough for a transition metal's ions, is 0.42 eV for e⁻ + WI5 → WI4 + I⁺ + 2 e⁻.", "The triplet of WI5⁺ lies too close to its singlet to be sure of its spin.", "With the spin–orbit shift, which the relaxation lacks, the relaxed WI5⁺ is 0.09 eV higher than at the neutral's structure, so it may not be the lowest form.", "In r²SCAN-D4 the adiabatic ionisation energy is above the vertical one, by up to 0.12 eV in electronic energy, which a method's own lowest structures and states couldn't give. These are single points on ωB97X-D3(BJ)'s, so at least one of the two values is poor there.", "In r²SCAN-D4 the adiabatic affinity is above the vertical detachment energy, by up to 0.13 eV in electronic energy, which a method's own lowest structures and states couldn't give. These are single points on ωB97X-D3(BJ)'s, so at least one of the two values is poor there."]}, "run_times": ["ωB97X-D3(BJ) relaxations of a neutral species, with its vibrations, and its single points in four functionals and with spin–orbit coupling, and its ions at that structure, its Hartree–Fock orbitals and its dipole in small fields, in PySCF (6 atoms): 4,765 s on 16 vCPUs (Intel Xeon).", "CCSD(T) in a quadruple-zeta basis, in PySCF, 6 runs (6 atoms): 970 to 5,539 s each on 32 vCPUs (AMD EPYC, Intel Xeon).", "search over the ions' shapes, conformers and spins, with the learned potential OrbMol-v2 (6 atoms): 39 s on 4 vCPUs (AMD EPYC).", "ωB97X-D3(BJ) relaxations of a cation, with its vibrations, and its single points in four functionals and with spin–orbit coupling, in PySCF (6 atoms): 4,792 s on 16 vCPUs (AMD EPYC).", "ωB97X-D3(BJ) relaxations of an anion, with its vibrations, and its single points in four functionals and with spin–orbit coupling, in PySCF (6 atoms): 4,940 s on 16 vCPUs (AMD EPYC).", "ωB97X-D3(BJ) relaxations of a neutral species, with its vibrations, and its single points in four functionals and with spin–orbit coupling, in PySCF (5 atoms): 777 s on 16 vCPUs (AMD EPYC).", "CCSD(T) in a quadruple-zeta basis, in PySCF (5 atoms): 3,407 s on 16 vCPUs (AMD EPYC).", "ωB97X-D3(BJ) relaxations of a neutral species, with its vibrations, and its single points in four functionals and with spin–orbit coupling, and its ions at that structure, its Hartree–Fock orbitals and its dipole in small fields, in PySCF (1 atoms): 43 s on 4 vCPUs (AMD EPYC).", "CCSD(T) in a quadruple-zeta basis, in PySCF, 3 runs (1 atoms): 11 to 45 s each on 4 vCPUs (AMD EPYC).", "ωB97X-D3(BJ) relaxations of a cation, with its vibrations, and its single points in four functionals and with spin–orbit coupling, in PySCF (1 atoms): 61 s on 4 vCPUs (AMD EPYC).", "ωB97X-D3(BJ) relaxations of an anion, with its vibrations, and its single points in four functionals and with spin–orbit coupling, in PySCF (1 atoms): 39 s on 4 vCPUs (AMD EPYC)."]}